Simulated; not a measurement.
{"formula": "CoSb2O6", "space_group": "P-31m", "property": "altermagnetism and spin splitting", "method": {"name": "r²SCAN+U (U = 2.3 eV on Co)", "program": "dft", "known_error": "Its classing of a given order agreed with a second analysis for all 137 antiferromagnets in our tests, so it is as sure as the calculated order and structure."}, "notes": ["These values belong to the calculated collinear order, which may well not be the real one, and another order would have others.", "In the calculated order, spins are opposed in all of the Co–Co pairs at 4.48 Å and in none at 5.19 Å. The real crystal's pattern can be another.", "The values leave out spin–orbit coupling.", "The remaining notes are on the crystal's structure and ground state.", "In our tests on oxides, the gap in r²SCAN with a U missed measured ones by 0.5 eV on average, and was about as often too wide as too narrow.", "r²SCAN+U can choose the wrong magnetic order, or give one to a crystal that really has none."], "caution": "The crystal's structure or ground state is in some doubt; see the notes after the results.", "values": {"is_altermagnet": false, "largest_spin_moment_within_a_sphere_μB": 2.69}, "measured": ["Measured on Co(SbO3)2 (P42/mnm): ordered moment 3.3 μB (powder, for Co, neutron diffraction)."], "structure": {"cell": {"a": 5.193, "c": 4.481}, "sites": [["Co", "1a", 0, 0, 0], ["Sb", "2d", "1/3", "2/3", 0.5], ["O", "6k", 0.3516, 0, 0.263]], "relaxed_in": "r²SCAN+U (U = 2.3 eV on Co)", "starting_structure": "a calculated one from the Open Quantum Materials Database"}, "ground_state": {"method": "r²SCAN+U", "program": "dft", "energy_above_hull_meV_per_atom": 82, "magnetic_order": "antiferromagnetic"}, "notes_on_the_results": {"notes": ["It isn't an altermagnet, since a translation takes one spin's atoms to the other's, which makes the two spins' bands the same at every k-point. None of the orders that were searched is one.", "The remaining notes are on the crystal's structure and ground state.", "The crystal lies 82 meV per atom above another structure of this formula, a measured one (COD 1530639) in space group P4_2/mnm."]}}